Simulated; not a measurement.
{"formula": "Li3InRh2O6", "space_group": "C2/m", "property": "relaxed structure and formation energy", "method": {"name": "r²SCAN", "program": "dft", "known_error": "On oxides and halides in our tests, it missed measured formation enthalpies by 0.07 eV per atom and volumes by 1% on average. Its competing phases and elements may have used any of our builds. Put on one zero, their energies agreed within 0.13 meV per atom in nine of ten, but about one magnetic run in fifty ended in another state."}, "notes": ["A learned potential took the relaxation's first steps, and DFT finished it. No distortion of lower symmetry was looked for, except any that an order of spins or orbitals brings, so the crystal may be unstable against one.", "The hull is built from a list of measured and predicted phases of these elements, in the same method. Most of those were relaxed by a learned potential and then loosely by DFT, which in a few left the potential's cell as it was.", "In our tests the cohesive energies of 22 transition metals missed by 0.4 eV per atom on average, and a compound carries its elements' errors in proportion.", "A label such as Li1 counts that element's sites, in the structure's order.", "The formation energy is relative to bcc Li, tetragonal In, fcc Rh and O₂ molecules.", "Our list of phases has no other structure of this formula, so none was compared.", "The gap of an oxide of Zn, Cd, In or tetravalent Sn in r²SCAN is often half the real one."], "structure": {"cell": {"a": 5.305, "b": 9.291, "c": 5.096, "beta": 108.84}, "sites": [["Li", "2a", 0, 0, 0], ["Li", "4g", 0, 0.3115, 0], ["In", "2d", 0, 0.5, 0.5], ["Rh", "4h", 0, 0.1662, 0.5], ["O", "4i", 0.2226, 0, 0.7327], ["O", "8j", 0.2453, 0.3267, 0.7341]], "relaxed_in": "r²SCAN", "before_relaxation": {"source": "a calculated one from the Alexandria database", "space_group": "C2/m", "cell": {"a": 5.387, "b": 9.453, "c": 5.151, "beta": 108.64}, "sites": [["Li", "2a", 0, 0, 0], ["Li", "4g", 0, 0.3108, 0], ["In", "2d", 0, 0.5, 0.5], ["Rh", "4h", 0, 0.1662, 0.5], ["O", "4i", 0.2206, 0, 0.7313], ["O", "8j", 0.2438, 0.3266, 0.7329]]}}, "values": {"formation_energy_eV_per_atom": -1.595, "energy_above_hull_meV_per_atom": 5, "cohesive_energy_eV_per_atom": 4.52, "band_gap_eV": 2.03, "gap_is_direct": false, "least_direct_gap_eV": 2.08, "density_g_per_cm3": 6.11, "volume_Å3_per_atom": 9.9, "magnetic_order": "none", "dimensions_of_bonding": 3, "is_polar": false, "nearest_neighbours_Å": {"Li–O": 2.03, "Rh–O": 2.07, "In–O": 2.17}, "neighbours": {"Li1": "6 O (2 at 2.07 and 4 at 2.25 Å) [LiO₆ octahedron]", "Li2": "6 O (2 at 2.03, 2 at 2.16 and 2 at 2.41 Å) [LiO₆ octahedron, uneven bonds, angles 86 to 102°]", "In": "6 O at 2.17 Å [InO₆ octahedron, angles 84 to 96°]", "Rh": "6 O (4 at 2.07 and 2 at 2.08 Å) [RhO₆ octahedron, angles 83 to 94°]", "O1": "2 Rh at 2.07 Å, 3 Li (1 at 2.07 and 2 at 2.41 Å) and 1 In at 2.17 Å", "O2": "3 Li (1 at 2.03, 1 at 2.16 and 1 at 2.25 Å), 2 Rh at 2.07 and 2.08 Å and 1 In at 2.17 Å"}, "shortest_distances_of_other_pairs_Å": {"Li–Rh": 2.88, "Li–Li": 2.89, "Li–In": 3.03, "In–Rh": 3.07, "Rh–Rh": 3.08}, "lowest_mixture_of_other_formulas": [{"formula": "LiRhO2", "space_group": "R-3m", "share_of_atoms": 0.667, "formation_energy_eV_per_atom": -1.425, "structure_is_from": "the Materials Project"}, {"formula": "LiInO2", "space_group": "I4_1/amd", "share_of_atoms": 0.333, "formation_energy_eV_per_atom": -1.95, "structure_is_from": "the Materials Project"}], "energy_above_that_mixture_meV_per_atom": 5}, "notes_on_the_results": {"notes": ["Through its 6 O, each Li shares edges with 6 Li, 2 In and 4 Rh, and corners with 2 In and 4 Rh. Through its 6 O, In shares edges with 6 Li and 6 Rh, and corners with 6 Li. Through its 6 O, Rh shares edges with 6 Li, 3 In and 3 Rh, and corners with 6 Li.", "No moments survive from a start with parallel spins.", "The band gap is indirect, from a point near k = (0.59, 0.4, −0.32) to a point near k = (0.19, 1, 0.34). The least direct gap lies at a point near k = (0.16, 0.97, 0.35). Here k is in the reciprocal axes of the conventional cell."]}, "run_times": {"relaxation_and_ground_state": ["The learned potential PET-MAD, first guess at the structure, which DFT may not use (12 atoms): 11 s on 4 vCPUs (AMD EPYC).", "r²SCAN single point, 2 runs (12 atoms): 12 s (80 k-points, spin-polarised) and 22 s (336 k-points) on 4 vCPUs (Intel Xeon).", "r²SCAN relaxation (12 atoms, 80 k-points, 6 steps): 16 s on 4 vCPUs (Intel Xeon).", "r²SCAN single point with band energies (12 atoms, 80 k-points, bands at 151 k-points): 12 s on 16 vCPUs (Intel Xeon).", "r²SCAN single point with band energies, 2 runs (12 atoms, 80 k-points): 10 s (bands at 34 k-points) and 14 s (bands at 58 k-points) on 4 vCPUs (Intel Xeon).", "Together these used 8.9 vCPU-minutes."]}}